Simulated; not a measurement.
{"material": "amorphous Ga₂Zn₂O₅ on monolayer MoS₂", "family": "amorphous insulators on monolayer channels", "design": {"channel": "MoS2", "host": "Ga", "guest": "Zn", "share": 0.5, "nitrogen": 0}, "what": "one periodic stack of amorphous Ga₂Zn₂O₅ and monolayer MoS₂, with two interfaces", "formula": "Ga32Mo12Zn32H8O84S24", "method": "A stack is periodic, with one perfect trigonal prismatic sheet of 12 formula units between the two faces of a film of the insulator. The film was melted and quenched alone by the learned potential PET-MAD, with every mass set to 25 u, and four hydrogens on each face, which extra anions balance (two H₂O in an oxide). Restraints kept it within 21 Å, the anions apart, and each hydrogen on an anion near its face. That potential, with D3's dispersion, laid the sheet on the film and set the stack's height. Then r²SCAN+rVV10 relaxed its atoms for up to about eight steps at Γ, and r²SCAN at one other k-point lined up the sheet and the film's middle by the potentials at their atoms. The insulator's edges are medians over 6 cells of the glass alone, which PET-MAD quenched and r²SCAN relaxed. They are from PBE0 with 1/ε∞ of exact exchange, in one snapshot of PET-MAD's zero-point and 300 K vibrations. The sheet is cut from the 2H crystal, as r²SCAN+rVV10 relaxes that. Its edges are the free sheet's in HSE06, each moved as spin–orbit coupling moves r²SCAN's. The code is our DFT code, but for the crystal, the spin–orbit shifts and the glass's ε∞, which are VASP's.", "check_against_measurements": {"summary": "This method failed its check, against 20 barriers for holes by photoemission on MoS₂ and WS₂ of one or more layers. A change of insulator was 1.31 eV off (root mean square), where 0.5 was allowed and predicting no change gives 1.28. The values were 1.0 eV off, and the worst, one each of TiO₂ and ZnO, 2.5 eV. Three changes of channel on silica were 0.95 eV off, against 0.57. Six conduction edges by internal photoemission were from 0.4 eV too low to 1.4 eV too high. These figures are from before hydrogen was tethered to the anions in the melt. The channel's gap, which the barrier for electrons subtracts, is unchecked, as are the density, the permittivity and the bonds.", "properties": {}}, "caveats": ["The barriers rest on the dipoles of the film's faces, which the potential and the assumed amount of hydrogen set, and the standard errors leave that out. The potential feels no long-range field, and nothing keeps a film unpolarised. So a stack's barriers are for the film's middle, between faces whose own can differ by 2 eV. An insulator that is grown on a sheet may meet it quite differently, and its screening of the sheet's gap isn't included.", "A stack has a gap if r²SCAN gives it over 0.3 eV at its one k-point. The others are averaged in, and the mean is unsound if they are the majority.", "By our own rule, a cell is partly crystallised if its cations' strongest Bragg peak is over half a perfect crystal's. Glassy ones have 0.15 to 0.4 of it, and some lie between.", "The hybrid's gaps of these glasses can miss those of real films by about 2 eV either way. Silica's is 9.9 eV against a measured 8.9 (Afanas'ev and Stesmans, 2000).", "The quick quench leaves defects in some films, such as molecules of water, or silicon with under four anions."], "against_photoemission": "This very pair wasn't compared. In the check's ZnO on multilayer MoS₂, the barrier for holes is 2.50 eV below one group's measured value. This design may miss by another amount.", "this_stack": {"electron_barrier_ev": 0.701, "hole_barrier_ev": 1.068, "r2scan_gap_at_one_k_point_ev": 1.642}, "mean_of_all_stacks": {"electron_barrier_ev": 0.514, "hole_barrier_ev": 1.256, "percent_with_a_gap": 100.0}, "partly_crystallised": false, "strongest_bragg_peak_of_the_cations": 0.176, "closest_pair_across_without_hydrogen": {"atoms": "S–Zn", "angstrom": 2.74}, "hydrogens_on_no_anion": 0, "oxygens_with_two_or_more_hydrogens": 0, "quench_ps": 16.2, "structure_from_learned_potential": {"lattice_angstrom": [[11.0, 0.0, 0.0], [-5.5, 9.526, 0.0], [0.0, 0.0, 25.105]], "sites_fractional": [["Mo", 0.1761, 0.6691, 0.0636], ["S", 0.8396, 0.335, 0.0027], ["S", 0.8412, 0.3366, 0.1262], ["Mo", 0.343, 0.0042, 0.0629], ["S", 0.0094, 0.6696, 0.0017], ["S", 0.0093, 0.6678, 0.1257], ["Mo", 0.176, 0.1699, 0.0635], ["S", 0.8428, 0.8375, 0.0019], ["S", 0.8421, 0.8358, 0.1264], ["Mo", 0.3421, 0.5018, 0.0633], ["S", 0.008, 0.1676, 0.0028], ["S", 0.0098, 0.1702, 0.1262], ["Mo", 0.5097, 0.8363, 0.0639], ["S", 0.1752, 0.5019, 0.0017], ["S", 0.176, 0.5024, 0.1255], ["Mo", 0.5088, 0.3354, 0.0625], ["S", 0.175, 0.0028, 0.0015], ["S", 0.1774, 0.0048, 0.1252], ["Mo", 0.6759, 0.6698, 0.0632], ["S", 0.3412, 0.3358, 0.001], ["S", 0.3431, 0.3361, 0.1247], ["Mo", 0.842, 0.0028, 0.0646], ["S", 0.5087, 0.6693, 0.0015], ["S", 0.5083, 0.668, 0.1257], ["Mo", 0.6746, 0.169, 0.0643], ["S", 0.3432, 0.8361, 0.0017], ["S", 0.3429, 0.8387, 0.1247], ["Mo", 0.8424, 0.5022, 0.0632], ["S", 0.5099, 0.1687, 0.001], ["S", 0.5078, 0.17, 0.1255], ["Mo", 0.0094, 0.8364, 0.064], ["S", 0.6764, 0.5038, 0.0005], ["S", 0.6773, 0.5033, 0.1236], ["Mo", 0.0078, 0.3353, 0.0641], ["S", 0.6766, 0.0033, 0.0024], ["S", 0.6754, 0.003, 0.1264], ["Ga", 0.1766, 0.3223, 0.6841], ["O", 0.8387, 0.5293, 0.4997], ["Zn", 0.9683, 0.5095, 0.4477], ["O", 0.5739, 0.9478, 0.5342], ["O", 0.3063, 0.7618, 0.7678], ["Ga", 0.8607, 0.1694, 0.8601], ["O", 0.037, 0.9789, 0.7496], ["O", 0.7672, 0.4603, 0.3559], ["O", 0.7508, 0.1812, 0.3454], ["Zn", 0.3722, 0.1527, 0.6961], ["O", 0.895, 0.5054, 0.8199], ["Ga", 0.6643, 0.7462, 0.3147], ["O", 0.2476, 0.3444, 0.2424], ["Ga", 0.1587, 0.9083, 0.7505], ["O", 0.9101, 0.2467, 0.2651], ["O", 0.9966, 0.727, 0.7288], ["O", 0.5803, 0.9177, 0.4038], ["Zn", 0.2824, 0.6554, 0.6212], ["Zn", 0.565, 0.592, 0.8262], ["Zn", 0.83, 0.7037, 0.5002], ["Ga", 0.4499, 0.1997, 0.5823], ["O", 0.0574, 0.2272, 0.4707], ["Zn", 0.4027, 0.7261, 0.8245], ["Zn", 0.6056, 0.7744, 0.6579], ["Zn", 0.3808, 0.7944, 0.4105], ["Ga", 0.8557, 0.1282, 0.6256], ["O", 0.4448, 0.7962, 0.669], ["Zn", 0.2662, 0.2915, 0.4807], ["O", 0.1036, 0.8326, 0.8234], ["O", 0.3357, 0.7162, 0.5481], ["Zn", 0.4, 0.4621, 0.5904], ["O", 0.9855, 0.3935, 0.3875], ["Ga", 0.3835, 0.8969, 0.5328], ["O", 0.2013, 0.5043, 0.3181], ["O", 0.5099, 0.1749, 0.4001], ["O", 0.7324, 0.3504, 0.2638], ["O", 0.3185, 0.8309, 0.3322], ["O", 0.3218, 0.4029, 0.4125], ["Zn", 0.0358, 0.3096, 0.537], ["Ga", 0.1541, 0.1384, 0.6012], ["O", 0.9634, 0.3171, 0.9031], ["Zn", 0.9209, 0.2044, 0.4169], ["Ga", 0.8754, 0.3742, 0.3202], ["O", 0.0601, 0.4947, 0.5135], ["Zn", 0.6991, 0.3564, 0.8085], ["Zn", 0.2902, 0.6027, 0.7241], ["O", 0.5541, 0.2001, 0.5201], ["O", 0.7545, 0.1803, 0.4553], ["O", 0.566, 0.7417, 0.8595], ["O", 0.2996, 0.6961, 0.2272], ["O", 0.7317, 0.82, 0.4954], ["O", 0.9879, 0.5677, 0.2957], ["Ga", 0.0811, 0.1193, 0.7966], ["Zn", 0.9518, 0.855, 0.2566], ["O", 0.334, 0.9078, 0.4621], ["O", 0.5696, 0.4442, 0.4473], ["O", 0.7797, 0.1846, 0.68], ["O", 0.2413, 0.2346, 0.8405], ["Zn", 0.6498, 0.5282, 0.7373], ["O", 0.1436, 0.4848, 0.8351], ["O", 0.3349, 0.9916, 0.5775], ["O", 0.0794, 0.2177, 0.3476], ["Zn", 0.2589, 0.4043, 0.8089], ["Zn", 0.1773, 0.8687, 0.6232], ["Ga", 0.2575, 0.5717, 0.4966], ["O", 0.8552, 0.7144, 0.5778], ["O", 0.705, 0.387, 0.7313], ["Ga", 0.7456, 0.0971, 0.7453], ["Zn", 0.3905, 0.1171, 0.464], ["O", 0.5279, 0.1938, 0.6474], ["O", 0.8943, 0.004, 0.4122], ["O", 0.7452, 0.9339, 0.7512], ["Zn", 0.8473, 0.8344, 0.7286], ["O", 0.5476, 0.4261, 0.2247], ["Zn", 0.153, 0.6349, 0.351], ["O", 0.0285, 0.0514, 0.2653], ["Ga", 0.9987, 0.4353, 0.7848], ["Zn", 0.9169, 0.6686, 0.3495], ["Zn", 0.2226, 0.9387, 0.3122], ["Zn", 0.9581, 0.5559, 0.565], ["Zn", 0.3774, 0.2923, 0.2699], ["O", 0.0349, 0.8829, 0.3407], ["O", 0.7856, 0.9386, 0.6294], ["O", 0.3012, 0.2133, 0.553], ["O", 0.3748, 0.8808, 0.8651], ["Ga", 0.4019, 0.234, 0.8197], ["Ga", 0.4313, 0.825, 0.275], ["O", 0.5549, 0.4132, 0.5815], ["Zn", 0.321, 0.5394, 0.2577], ["Zn", 0.6435, 0.4149, 0.5138], ["O", 0.3242, 0.0966, 0.7694], ["Ga", 0.5307, 0.0394, 0.8373], ["O", 0.2153, 0.1008, 0.4484], ["Zn", 0.9916, 0.5869, 0.6806], ["O", 0.1171, 0.2756, 0.7533], ["Ga", 0.1755, 0.4096, 0.3801], ["O", 0.516, 0.4096, 0.3274], ["O", 0.5514, 0.6651, 0.591], ["O", 0.0703, 0.9606, 0.633], ["O", 0.4623, 0.6593, 0.475], ["O", 0.4013, 0.5677, 0.7769], ["Ga", 0.0288, 0.0379, 0.4753], ["O", 0.0474, 0.68, 0.4034], ["Ga", 0.9312, 0.6784, 0.7989], ["Ga", 0.6752, 0.4783, 0.2828], ["O", 0.8463, 0.2477, 0.794], ["O", 0.8291, 0.472, 0.6307], ["Ga", 0.9794, 0.0195, 0.3429], ["Ga", 0.6879, 0.1382, 0.5225], ["Zn", 0.1171, 0.6541, 0.2408], ["Ga", 0.7113, 0.3106, 0.6676], ["O", 0.8371, 0.2186, 0.5672], ["Ga", 0.6277, 0.104, 0.4002], ["O", 0.5421, 0.2077, 0.8505], ["Zn", 0.7355, 0.8892, 0.8296], ["O", 0.1147, 0.8344, 0.2387], ["O", 0.5425, 0.4185, 0.8034], ["O", 0.2939, 0.5007, 0.6566], ["O", 0.9917, 0.856, 0.4732], ["Ga", 0.4936, 0.5541, 0.4262], ["O", 0.5724, 0.9977, 0.258], ["Ga", 0.7465, 0.0776, 0.286], ["O", 0.7793, 0.6804, 0.285], ["O", 0.3577, 0.109, 0.2776], ["Ga", 0.9059, 0.8927, 0.5933], ["O", 0.0508, 0.2308, 0.6278], ["O", 0.2403, 0.6002, 0.4233], ["O", 0.5568, 0.0384, 0.7619], ["Zn", 0.7054, 0.5728, 0.6198], ["Ga", 0.5871, 0.3633, 0.3853], ["Ga", 0.4155, 0.8978, 0.7198], ["O", 0.6979, 0.671, 0.6858], ["O", 0.1124, 0.6715, 0.6173], ["Ga", 0.5655, 0.7686, 0.5331], ["O", 0.6793, 0.0337, 0.866], ["Ga", 0.7106, 0.8668, 0.4272], ["O", 0.2798, 0.9351, 0.6926], ["O", 0.775, 0.6977, 0.7962], ["O", 0.2839, 0.2429, 0.6599], ["O", 0.259, 0.4261, 0.5349], ["O", 0.5009, 0.7001, 0.284], ["Zn", 0.1416, 0.8576, 0.4399], ["O", 0.7843, 0.9392, 0.3137], ["O", 0.6441, 0.6997, 0.387], ["O", 0.9315, 0.0542, 0.8433], ["Ga", 0.0738, 0.2388, 0.2717], ["O", 0.997, 0.0495, 0.5491], ["O", 0.0744, 0.4926, 0.7198], ["H", 0.1697, 0.8989, 0.2107], ["H", 0.751, 0.3417, 0.2268], ["H", 0.5385, 0.4993, 0.2075], ["H", 0.4466, 0.1113, 0.2739], ["H", 0.3899, 0.8796, 0.9031], ["H", 0.0916, 0.44, 0.8684], ["H", 0.1734, 0.8149, 0.8399], ["H", 0.0009, 0.2874, 0.9319]]}, "structure_after_r2scan": {"lattice_angstrom": [[11.0, 0.0, 0.0], [-5.5, 9.526, 0.0], [0.0, 0.0, 25.105]], "sites_fractional": [["Mo", 0.2412, 0.6666, 0.067], ["S", 0.9054, 0.3334, 0.0054], ["S", 0.9061, 0.3325, 0.1297], ["Mo", 0.4075, 0.0001, 0.0665], ["S", 0.0732, 0.6667, 0.0055], ["S", 0.074, 0.6639, 0.1299], ["Mo", 0.2389, 0.1658, 0.0668], ["S", 0.9068, 0.8326, 0.006], ["S", 0.9061, 0.8328, 0.1307], ["Mo", 0.4059, 0.4988, 0.0668], ["S", 0.0722, 0.1653, 0.0053], ["S", 0.0735, 0.1672, 0.1297], ["Mo", 0.5742, 0.8337, 0.0667], ["S", 0.2392, 0.4989, 0.0045], ["S", 0.24, 0.4997, 0.129], ["Mo", 0.5728, 0.3325, 0.0668], ["S", 0.2382, 0.998, 0.0049], ["S", 0.2419, 0.0011, 0.129], ["Mo", 0.7398, 0.6657, 0.0679], ["S", 0.4059, 0.3322, 0.0043], ["S", 0.4046, 0.3308, 0.1283], ["Mo", 0.9065, 0.9997, 0.0679], ["S", 0.5742, 0.6659, 0.005], ["S", 0.572, 0.6662, 0.1293], ["Mo", 0.7397, 0.1662, 0.0673], ["S", 0.4076, 0.8333, 0.0042], ["S", 0.4085, 0.8347, 0.1284], ["Mo", 0.9061, 0.499, 0.0674], ["S", 0.5741, 0.1667, 0.0044], ["S", 0.5728, 0.1664, 0.1294], ["Mo", 0.0731, 0.8325, 0.0682], ["S", 0.7403, 0.5001, 0.005], ["S", 0.7397, 0.498, 0.1294], ["Mo", 0.0726, 0.3328, 0.0671], ["S", 0.7416, 0.0006, 0.0049], ["S", 0.7395, 0.9997, 0.1298], ["Ga", 0.153, 0.3189, 0.6817], ["O", 0.8218, 0.5156, 0.4994], ["Zn", 0.9601, 0.5114, 0.4471], ["O", 0.5514, 0.9534, 0.5337], ["O", 0.2674, 0.7823, 0.7672], ["Ga", 0.834, 0.138, 0.8615], ["O", 0.0423, 0.9761, 0.745], ["O", 0.7599, 0.4633, 0.355], ["O", 0.7426, 0.1821, 0.3455], ["Zn", 0.3404, 0.1461, 0.696], ["O", 0.8622, 0.4992, 0.8215], ["Ga", 0.6602, 0.7527, 0.3193], ["O", 0.2454, 0.3508, 0.2418], ["Ga", 0.1558, 0.8908, 0.7553], ["O", 0.9067, 0.2523, 0.2659], ["O", 0.9772, 0.7211, 0.7297], ["O", 0.5679, 0.9187, 0.406], ["Zn", 0.2671, 0.6613, 0.6225], ["Zn", 0.5234, 0.5898, 0.8211], ["Zn", 0.8277, 0.6932, 0.4942], ["Ga", 0.4225, 0.1967, 0.582], ["O", 0.0535, 0.2429, 0.4647], ["Zn", 0.3826, 0.7466, 0.8209], ["Zn", 0.6025, 0.7912, 0.6637], ["Zn", 0.3662, 0.7982, 0.4112], ["Ga", 0.8304, 0.1311, 0.6227], ["O", 0.4236, 0.788, 0.6758], ["Zn", 0.2565, 0.2952, 0.4825], ["O", 0.0722, 0.8263, 0.8278], ["O", 0.3206, 0.7208, 0.5494], ["Zn", 0.3818, 0.4702, 0.5928], ["O", 0.976, 0.3985, 0.3863], ["Ga", 0.3597, 0.8989, 0.5321], ["O", 0.1973, 0.5047, 0.3209], ["O", 0.4982, 0.178, 0.3978], ["O", 0.7234, 0.3526, 0.2633], ["O", 0.3125, 0.836, 0.333], ["O", 0.3176, 0.4067, 0.4148], ["Zn", 0.0182, 0.3081, 0.5336], ["Ga", 0.1228, 0.1293, 0.5993], ["O", 0.9781, 0.2533, 0.9058], ["Zn", 0.9031, 0.207, 0.4144], ["Ga", 0.8687, 0.3774, 0.3195], ["O", 0.05, 0.4982, 0.5135], ["Zn", 0.6654, 0.3646, 0.8092], ["Zn", 0.2517, 0.6054, 0.7253], ["O", 0.5307, 0.1997, 0.52], ["O", 0.7387, 0.1827, 0.4546], ["O", 0.5601, 0.7665, 0.8437], ["O", 0.2947, 0.6995, 0.2296], ["O", 0.7243, 0.8366, 0.5034], ["O", 0.9828, 0.5712, 0.2943], ["Ga", 0.0577, 0.108, 0.7907], ["Zn", 0.9466, 0.8627, 0.2578], ["O", 0.3156, 0.9101, 0.4609], ["O", 0.5676, 0.4524, 0.4469], ["O", 0.7543, 0.1849, 0.6781], ["O", 0.2089, 0.2246, 0.838], ["Zn", 0.6492, 0.5438, 0.7357], ["O", 0.0983, 0.4628, 0.84], ["O", 0.3063, 0.9872, 0.5781], ["O", 0.0734, 0.2226, 0.3485], ["Zn", 0.2191, 0.3956, 0.8085], ["Zn", 0.1421, 0.8648, 0.6221], ["Ga", 0.2475, 0.5746, 0.4986], ["O", 0.8305, 0.7128, 0.5711], ["O", 0.6852, 0.3896, 0.7315], ["Ga", 0.7321, 0.0929, 0.7423], ["Zn", 0.3766, 0.1195, 0.4613], ["O", 0.5019, 0.1934, 0.6474], ["O", 0.8803, 0.0085, 0.4124], ["O", 0.7426, 0.9351, 0.7304], ["Zn", 0.8883, 0.8542, 0.6991], ["O", 0.5575, 0.4541, 0.2239], ["Zn", 0.1446, 0.6353, 0.3502], ["O", 0.0259, 0.0589, 0.2659], ["Ga", 0.9601, 0.421, 0.7883], ["Zn", 0.9134, 0.6745, 0.348], ["Zn", 0.222, 0.9488, 0.312], ["Zn", 0.9397, 0.5431, 0.5658], ["Zn", 0.3796, 0.3019, 0.2674], ["O", 0.0382, 0.8956, 0.3443], ["O", 0.7511, 0.9412, 0.6157], ["O", 0.2719, 0.2017, 0.5508], ["O", 0.3652, 0.8894, 0.8677], ["Ga", 0.3742, 0.2315, 0.8177], ["Ga", 0.4274, 0.8293, 0.2766], ["O", 0.5287, 0.4122, 0.5809], ["Zn", 0.3176, 0.544, 0.2609], ["Zn", 0.6252, 0.4138, 0.5153], ["O", 0.3151, 0.0882, 0.7703], ["Ga", 0.5232, 0.0524, 0.8405], ["O", 0.2016, 0.1014, 0.443], ["Zn", 0.9653, 0.5785, 0.6805], ["O", 0.0934, 0.2669, 0.7502], ["Ga", 0.1669, 0.4102, 0.3839], ["O", 0.5099, 0.415, 0.3264], ["O", 0.5305, 0.6707, 0.5965], ["O", 0.0169, 0.9436, 0.6282], ["O", 0.4558, 0.6605, 0.4801], ["O", 0.352, 0.5729, 0.7819], ["Ga", 0.02, 0.0478, 0.4703], ["O", 0.0391, 0.6834, 0.4027], ["Ga", 0.9062, 0.6751, 0.7991], ["Ga", 0.6738, 0.4862, 0.2842], ["O", 0.8246, 0.2292, 0.7957], ["O", 0.8047, 0.4705, 0.6297], ["Ga", 0.9739, 0.0256, 0.3436], ["Ga", 0.668, 0.1425, 0.5213], ["Zn", 0.1099, 0.6596, 0.2379], ["Ga", 0.6846, 0.3106, 0.6673], ["O", 0.82, 0.2283, 0.5647], ["Ga", 0.614, 0.1043, 0.3989], ["O", 0.5176, 0.215, 0.8504], ["Zn", 0.7327, 0.8584, 0.8037], ["O", 0.1083, 0.8406, 0.2401], ["O", 0.5026, 0.4175, 0.7979], ["O", 0.267, 0.4997, 0.6584], ["O", 0.9747, 0.8607, 0.4708], ["Ga", 0.4868, 0.5601, 0.4293], ["O", 0.5684, 0.0006, 0.2572], ["Ga", 0.7424, 0.0818, 0.2856], ["O", 0.7789, 0.6895, 0.2894], ["O", 0.3543, 0.1149, 0.2732], ["Ga", 0.8603, 0.8902, 0.5739], ["O", 0.0244, 0.2262, 0.6267], ["O", 0.2326, 0.6014, 0.425], ["O", 0.5454, 0.0253, 0.7656], ["Zn", 0.6845, 0.5775, 0.616], ["Ga", 0.579, 0.3679, 0.385], ["Ga", 0.3994, 0.9077, 0.7184], ["O", 0.7025, 0.6838, 0.6822], ["O", 0.0908, 0.6681, 0.6186], ["Ga", 0.5494, 0.7774, 0.5386], ["O", 0.6588, 0.0639, 0.8837], ["Ga", 0.6994, 0.8731, 0.4332], ["O", 0.2593, 0.9362, 0.6887], ["O", 0.7442, 0.6817, 0.7979], ["O", 0.2543, 0.2329, 0.6572], ["O", 0.2425, 0.426, 0.5368], ["O", 0.4978, 0.7053, 0.2868], ["Zn", 0.1265, 0.8719, 0.4324], ["O", 0.7811, 0.9442, 0.3132], ["O", 0.6401, 0.7086, 0.3918], ["O", 0.897, 0.0263, 0.8319], ["Ga", 0.0729, 0.247, 0.2732], ["O", 0.982, 0.0624, 0.5425], ["O", 0.0426, 0.4876, 0.7245], ["H", 0.1656, 0.9089, 0.2132], ["H", 0.7446, 0.3477, 0.2264], ["H", 0.5472, 0.5337, 0.2146], ["H", 0.4432, 0.1165, 0.2702], ["H", 0.3934, 0.8841, 0.9039], ["H", 0.0541, 0.4036, 0.8719], ["H", 0.1337, 0.8059, 0.8489], ["H", 0.0477, 0.2243, 0.9028]]}, "definitions": "The barrier for holes is the channel's valence edge less the insulator's, and that for electrons is the insulator's conduction edge less the channel's. By our own rule, the glass's valence edge passes over one filled level for every 20 anions, which in oxides usually puts it 0.2 to 0.7 eV under the highest, and with nitrogen can put it further. Its conduction edge passes over up to as many empty levels that are spread over fewer than ten atoms.", "run_times": ["r²SCAN and HSE06 on the channel in our DFT code, 2 runs (3 to 12 atoms): 8 to 30 s each on 16 vCPUs (AMD EPYC, Intel Xeon).", "melt, quench and vibrations of the glass with PET-MAD, 6 runs (135 atoms): 3,164 to 4,138 s each on 4 vCPUs (AMD EPYC).", "r²SCAN relaxation of the glass in our DFT code, 6 runs (135 atoms): 243 to 547 s each on 16 vCPUs (AMD EPYC, Intel Xeon).", "levels of the glass in our DFT code, once with HSE06 and twice with dielectric-dependent PBE0, 6 runs (135 atoms): 527 to 1,126 s each on 16 vCPUs (AMD EPYC, Intel Xeon).", "melt and quench of the film with PET-MAD, 16 runs (156 atoms): 2,494 to 3,147 s each on 4 vCPUs (AMD EPYC, Intel Xeon).", "relaxation of the sheet on the film with PET-MAD and D3, 16 runs (192 atoms): 494 to 1,355 s each on 4 vCPUs (AMD EPYC, Intel Xeon).", "r²SCAN+rVV10 relaxation of the stack in our DFT code, 16 runs (192 atoms): 72 to 145 s each on 16 vCPUs (AMD EPYC, Intel Xeon)."]}